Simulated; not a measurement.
{"material": "amorphous Ta₅₃Si₂₅Hf₂₂ oxide", "family": "optical oxide films and glasses", "design": {"base": "Ta", "second": "Si", "second_percent": 25, "third": "Hf", "third_percent": 22, "fourth": null, "fourth_percent": 0}, "nominal_atomic_percent": {"Hf": 6.74, "O": 69.37, "Si": 7.66, "Ta": 16.23}, "method": "One cell of this glass, which learned potentials quenched from the melt and DFT then relaxed. One cell's values scatter about the glass's. Springs kept the hot anions from pairing. So fast a quench leaves more disorder than a real glass has, and the composition may really crystallise or unmix. VASP then calculated the cells in r²SCAN+rVV10 at one k-point, without spin. A cell counts as relaxed if no force is over 0.15 eV/Å. A learned potential proposes how the ions follow a strain or a field, and directions in which it slides are pinned. That can leave one cell's modulus a fifth too high. The moduli are Voigt's averages, an upper bound. Neighbours are counted within 1.32 times the cation's usual distance to its three nearest anions, and their means are over the cations. The mean bond length averages each kind of bond's median. The formation energy is from the elements' crystals and molecules, whose runs had their own cutoff and k-meshes, with no correction. The electrons' responses are plain r²SCAN's. The spectrum is of independent electrons on a finer mesh, with the empty bands raised by HSE06's shift. Tauc's line is fitted where α is 30,000 to 200,000 per cm, and no gap is given where it ends well below the cells' lowest transitions. The index is at 633 nm, from ε∞ in a finite field, with that spectrum's dispersion.", "check_against_measurements": {"summary": "Against measurements on dense films and bulk glasses of oxides and oxynitrides, this method's mean error, and its root-mean-square error in a change, were: density 1% low and 5% (45 cases); Young's modulus 18% low and 21% (29 cases); index 1% high and 3% (34 cases); dielectric constant κ 3% low and 37% (76 cases); Tauc gap 13% low and 23% (31 cases, and 1 with no value). Over amorphous materials of all sorts, they were 1% high and 2% for 50 bond lengths, and 1% high and 13% for 53 coordination numbers. No formation energy or thermal conductivity was compared.", "properties": {"density": {"bar": "met", "least_change_taken_as_resolved": "12%"}, "Young's modulus": {"bar": "missed, with an error in a change of 21% (23% among films), against a bar of 11% and 64% for predicting no change", "least_change_taken_as_resolved": "26%"}, "refractive index": {"bar": "missed, with an error in a change of 4.1% among films, against a bar of 3.5% and 19% for predicting no change", "least_change_taken_as_resolved": "7%"}, "dielectric constant κ": {"bar": "missed, with an error in a change of 37% (45% among films), against a bar of 15% and 90% for predicting no change", "least_change_taken_as_resolved": "57%"}, "Tauc gap": {"bar": "missed, with an error in a change of 23%, against a bar of 9% and 39% for predicting no change", "least_change_taken_as_resolved": "26%"}, "mean bond length": {"bar": "missed, with an error in a change of 2.7% among films, against a bar of 2% and 22% for predicting no change", "least_change_taken_as_resolved": "4%"}, "mean coordination number": {"bar": "missed, with an error in a change of 13% (15% among films), against a bar of 10% and 69% for predicting no change", "least_change_taken_as_resolved": "17%"}}}, "atoms_in_the_cell": {"Hf": 7, "O": 68, "Si": 7, "Ta": 16}, "density_g_per_cm3": 6.873, "youngs_modulus_gpa": 102.175, "mean_coordination": 5.233, "mean_bond_length_angstrom": 1.928, "formation_energy_ev_per_atom": -3.142, "static_dielectric_constant": 13.547, "refractive_index": 1.966, "tauc_gap_ev": 5.148, "bulk_modulus_gpa": 77.264, "shear_modulus_gpa": 39.925, "electronic_dielectric_constant": 3.739, "hse06_gap_between_levels_at_gamma_ev": 5.101, "failures": [], "structure_from_the_learned_potential": {"cubic_cell_side_angstrom": 11.012, "positions_angstrom": {"Hf": [[2.63, 6.572, 4.951], [6.43, 2.932, 0.015], [1.869, 0.642, 1.681], [10.244, 6.458, 3.566], [5.85, 7.94, 5.459], [2.279, 7.343, 8.937], [0.199, 2.024, 7.435]], "O": [[0.424, 0.594, 6.022], [4.457, 3.037, 0.685], [9.393, 10.751, 0.376], [7.609, 8.543, 4.787], [1.052, 2.289, 0.848], [0.428, 6.814, 2.03], [10.454, 10.066, 9.328], [9.442, 2.691, 5.185], [1.623, 9.402, 4.365], [9.903, 8.554, 3.602], [9.148, 10.735, 4.593], [5.444, 3.826, 3.338], [4.272, 4.277, 8.05], [6.416, 2.543, 9.065], [9.234, 8.194, 0.653], [2.874, 6.217, 6.983], [5.794, 4.83, 10.33], [2.261, 4.813, 1.78], [3.313, 0.616, 5.116], [4.811, 5.696, 1.588], [2.894, 0.441, 10.915], [0.65, 6.816, 7.929], [9.115, 1.909, 2.497], [9.37, 6.15, 5.654], [3.086, 4.635, 4.497], [8.234, 1.737, 10.705], [4.357, 6.853, 8.765], [8.609, 6.243, 2.285], [7.835, 10.071, 2.509], [4.603, 2.76, 5.919], [0.853, 10.025, 1.068], [6.233, 0.498, 6.984], [3.295, 10.55, 2.555], [7.35, 4.087, 1.392], [5.172, 9.08, 3.641], [10.311, 3.875, 7.193], [2.869, 6.222, 10.578], [3.197, 7.279, 3.102], [3.052, 2.351, 3.021], [0.693, 6.759, 5.057], [5.482, 6.137, 6.381], [0.421, 0.732, 3.274], [7.589, 10.476, 8.984], [7.244, 3.158, 6.532], [2.466, 9.252, 8.918], [8.044, 5.211, 7.914], [1.065, 2.743, 4.792], [2.165, 3.039, 6.938], [4.468, 8.126, 0.582], [6.722, 7.148, 0.931], [8.69, 6.016, 10.458], [9.386, 1.167, 7.739], [6.206, 8.938, 7.119], [0.75, 7.597, 10.478], [3.768, 8.304, 5.513], [4.935, 10.401, 8.949], [1.635, 0.829, 8.345], [7.936, 4.608, 4.403], [0.269, 4.569, 10.837], [6.419, 1.316, 1.347], [10.644, 9.077, 6.264], [6.024, 6.642, 3.657], [2.105, 3.387, 9.539], [9.041, 7.529, 8.18], [6.711, 7.157, 9.367], [10.752, 2.187, 9.545], [10.561, 4.435, 3.261], [4.003, 1.804, 8.423]], "Si": [[0.767, 3.03, 10.468], [3.08, 3.139, 8.277], [4.378, 5.819, 7.483], [6.255, 10.237, 8.044], [8.319, 6.873, 0.795], [8.1, 6.434, 8.971], [8.522, 9.425, 3.839]], "Ta": [[5.832, 2.274, 7.328], [0.007, 10.395, 4.776], [6.889, 4.991, 2.977], [9.096, 0.518, 9.435], [5.287, 6.547, 10.553], [8.734, 4.311, 6.308], [2.954, 2.725, 4.975], [10.685, 9.18, 10.966], [4.844, 7.618, 2.336], [8.139, 0.694, 1.525], [3.101, 0.028, 9.16], [3.416, 9.974, 4.296], [10.344, 7.376, 6.809], [3.916, 3.911, 2.168], [1.291, 5.912, 0.639], [10.489, 2.645, 3.721]]}}, "structure_relaxed_by_dft": {"cubic_cell_side_angstrom": 10.947, "positions_angstrom": {"Hf": [[2.592, 6.556, 4.912], [6.389, 2.914, 10.945], [1.88, 0.668, 1.677], [10.166, 6.371, 3.556], [5.852, 7.887, 5.453], [2.276, 7.309, 8.848], [0.222, 2.053, 7.21]], "O": [[0.408, 0.472, 5.99], [4.402, 3.005, 0.67], [9.365, 10.71, 0.379], [7.604, 8.434, 4.731], [0.966, 2.269, 0.854], [0.422, 6.766, 2.039], [10.466, 10.075, 9.265], [9.366, 2.612, 5.213], [1.634, 9.26, 4.341], [9.886, 8.517, 3.562], [9.074, 10.668, 4.541], [5.383, 3.775, 3.35], [4.29, 4.263, 8.043], [6.439, 2.508, 8.991], [9.182, 8.142, 0.624], [2.875, 6.154, 6.913], [5.728, 4.802, 10.276], [2.223, 4.764, 1.721], [3.25, 0.622, 5.114], [4.761, 5.664, 1.611], [2.828, 0.428, 10.819], [0.66, 6.685, 7.899], [8.996, 1.892, 2.539], [9.244, 6.13, 5.613], [3.013, 4.612, 4.424], [8.225, 1.779, 10.679], [4.341, 6.847, 8.682], [8.55, 6.209, 2.289], [7.761, 9.962, 2.444], [4.543, 2.761, 5.886], [0.868, 9.953, 1.124], [6.208, 0.478, 6.906], [3.304, 10.489, 2.551], [7.305, 4.065, 1.369], [5.181, 9.047, 3.668], [10.278, 3.934, 7.116], [2.896, 6.204, 10.506], [3.182, 7.282, 3.084], [2.94, 2.332, 3.012], [0.658, 6.685, 5.056], [5.498, 6.072, 6.335], [0.426, 0.726, 3.267], [7.592, 10.472, 8.947], [7.158, 3.162, 6.444], [2.435, 9.217, 8.738], [7.968, 5.175, 7.876], [0.977, 2.654, 4.983], [2.177, 3.121, 6.943], [4.434, 8.117, 0.582], [6.657, 7.098, 0.956], [8.612, 5.938, 10.42], [9.334, 1.214, 7.631], [6.252, 8.865, 7.107], [0.784, 7.586, 10.401], [3.771, 8.245, 5.513], [4.919, 10.34, 8.885], [1.645, 0.893, 8.218], [7.923, 4.538, 4.338], [0.229, 4.576, 10.747], [6.33, 1.279, 1.286], [10.573, 8.977, 6.232], [5.986, 6.598, 3.655], [2.136, 3.377, 9.571], [9.008, 7.485, 8.183], [6.661, 7.138, 9.332], [10.698, 2.198, 9.426], [10.554, 4.361, 3.288], [4.008, 1.81, 8.392]], "Si": [[0.736, 3.032, 10.401], [3.081, 3.152, 8.288], [4.381, 5.78, 7.43], [6.272, 10.185, 8.012], [8.261, 6.831, 0.799], [8.042, 6.394, 8.938], [8.469, 9.353, 3.776]], "Ta": [[5.795, 2.249, 7.276], [10.94, 10.243, 4.709], [6.819, 4.943, 2.954], [9.127, 0.605, 9.349], [5.215, 6.524, 10.492], [8.667, 4.295, 6.266], [2.897, 2.717, 4.981], [10.633, 9.167, 10.907], [4.846, 7.611, 2.331], [8.065, 0.685, 1.498], [3.078, 0.046, 9.055], [3.405, 9.908, 4.292], [10.288, 7.281, 6.786], [3.863, 3.881, 2.156], [1.269, 5.912, 0.608], [10.402, 2.563, 3.732]]}}, "run_times": ["melt and quench on the learned potential PET-MAD-S 1.6 (with VASP's single points, to correct its pressure), 6 runs (98 to 101 atoms): 5,928 to 7,051 s each on 4 vCPUs (AMD EPYC).", "r²SCAN+rVV10 relaxation in VASP, 6 runs (98 to 101 atoms): 376 to 1,154 s each on 16 vCPUs (AMD EPYC, Intel Xeon).", "r²SCAN response to a field in VASP, 4 runs (98 to 101 atoms): 1,609 to 3,126 s each on 16 vCPUs (AMD EPYC, Intel Xeon).", "r²SCAN response to a field in VASP (again, by damped steps, as the Born charges had missed their sum rule) (101 atoms): 1,996 s on 16 vCPUs (Intel Xeon).", "r²SCAN+rVV10 force constants in VASP, 4 runs (98 to 101 atoms): 703 to 1,153 s each on 16 vCPUs (AMD EPYC, Intel Xeon).", "r²SCAN+rVV10 elastic constants in VASP, 6 runs (98 to 101 atoms): 938 to 1,297 s each on 16 vCPUs (AMD EPYC, Intel Xeon).", "HSE06 levels in VASP, 4 runs (98 to 101 atoms): 173 to 264 s each on 16 vCPUs (AMD EPYC).", "r²SCAN optical spectrum in VASP, 4 runs (98 to 101 atoms): 646 to 1,151 s each on 16 vCPUs (AMD EPYC, Intel Xeon)."]}